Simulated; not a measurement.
{"formula": "HgCdS2", "space_group": "Pna2_1", "property": "electronic permittivity and Born charges", "method": {"name": "HSE06 perturbation theory, with the ions held, on the structure from r²SCAN+rVV10", "program": "dft", "known_error": "In our tests of HSE06 on 19 crystals without moments, the electronic permittivity was typically 2% from the measured one, and at worst 35% too low."}, "notes": ["Those differ slightly, which adds to the error of any difference between the runs, and can by itself fail a check.", "The indices and the reflectance, at normal incidence, hold well below the gap and above the vibrations, and the polarisability is by Clausius and Mossotti's relation. A single permittivity is a mean over directions, and the single index and the reflectance follow from the mean electronic permittivity. The principal indices are listed lowest first, and the birefringence is their spread.", "Tensors have x along a and y in the plane of a and b, and a Born tensor is that of the atom at its site's listed position, with a row for each direction of the field. An element's sites are numbered in the structure's order.", "The structure's stability wasn't tested in HSE06.", "The values leave out spin–orbit coupling.", "The remaining notes are on the crystal's structure and ground state.", "Without spin–orbit coupling, a narrow gap in r²SCAN+rVV10 of a compound of Sb, Te, Hg or Tl can be too wide as well as too narrow."], "caution": "Some of these results are doubtful; see the notes after them.", "values": {"electronic_permittivity": 6.22, "refractive_index": 2.49, "principal_refractive_indices": [2.489, 2.491, 2.503], "birefringence": 0.014, "reflectance_below_the_gap": 0.183, "electronic_polarisability_Å3_per_formula_unit": 15.4, "electronic_permittivity_tensor": [[6.19, 0, 0], [0, 6.2, 0], [0, 0, 6.26]], "born_charges_e": [{"site": "Hg", "mean": 2.58, "tensor": [[2.58, -0.14, 0.05], [0.08, 2.51, 0.12], [-0.07, -0.13, 2.64]]}, {"site": "Cd", "mean": 2.22, "tensor": [[2.17, 0.14, -0.06], [-0.07, 2.22, -0.11], [0.06, 0.12, 2.27]]}, {"site": "S1", "mean": -2.41, "tensor": [[-2.47, 0.01, 0.04], [0.09, -2.37, 0.05], [0.01, 0.05, -2.4]]}, {"site": "S2", "mean": -2.39, "tensor": [[-2.28, -0.01, -0.03], [-0.09, -2.37, -0.04], [-0.02, -0.04, -2.52]]}]}, "structure": {"cell": {"a": 7.2, "b": 8.304, "c": 6.777}, "sites": [["Hg", "4a", 0.0834, 0.1245, 0], ["Cd", "4a", 0.0838, 0.6245, 0.0002], ["S", "4a", 0.0821, 0.6237, 0.6261], ["S", "4a", 0.0844, 0.1269, 0.6224]], "relaxed_in": "r²SCAN+rVV10", "starting_structure": "a calculated one from the Alexandria database"}, "ground_state": {"method": "r²SCAN+rVV10", "program": "dft", "energy_above_hull_meV_per_atom": 25, "magnetic_order": "none"}, "notes_on_the_results": {"notes": ["The field's k-mesh was a little too coarse. So HSE06's response is corrected by two thirds of the change that r²SCAN shows from that mesh to a converged one, since HSE06's electronic permittivity changed by about that share in our tests. Uncorrected, the mean electronic permittivity is 6.05.", "Where the gap without exact exchange is narrow or closed, as it is here, HSE06's electronic permittivity can be far off."]}, "run_times": {"this_property": ["HSE06 single point (16 atoms, 24 k-points): 52 s on 16 vCPUs (AMD EPYC).", "HSE06 DFPT permittivity and Born charges with their ground state (16 atoms, 24 k-points): 28 min on 32 vCPUs (AMD EPYC).", "r²SCAN DFPT permittivity and Born charges with their ground state (16 atoms, 24 k-points): 1.7 min on 16 vCPUs (AMD EPYC).", "r²SCAN DFPT permittivity and Born charges with their ground state (16 atoms, 96 k-points, further k-points of its own for the field's response): 2.8 min on 16 vCPUs (AMD EPYC).", "Together these used 16 vCPU-hours."]}}